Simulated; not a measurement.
{"formula": "La2Ir2In", "space_group": "P4/mbm", "property": "Bader charges", "method": {"name": "r²SCAN, with Bader's analysis of the density", "program": "our DFT code", "known_error": "In our tests on over 100 crystals, our DFT code's and VASP's mean charges of an element differed by 0.01 e in the median, and by about 0.3 e at most, in perchlorates, where our DFT code's match a calculation with all the electrons."}, "notes": ["A Bader charge is not an oxidation state: in a salt it's usually smaller, and in an alloy it also counts how the atoms share the space.", "Our own script averages the atoms' charges, and gives any maximum of the density on a bond between two like atoms of a non-metal or metalloid to those atoms.", "Electrons between the atoms, as in an electride, count as an atom's unless the density has a maximum there.", "The values leave out spin–orbit coupling."], "caution": "The crystal's structure or ground state is in some doubt; see the notes after the results.", "structure": {"cell": {"a": 7.638, "c": 4.083}, "sites": [["La", "4g", 0.1786, 0.6786, 0], ["Ir", "4h", 0.3754, 0.8754, 0.5], ["In", "2b", 0, 0, 0.5]], "relaxed_in": "r²SCAN", "starting_structure": "a calculated one from the Alexandria database"}, "values": {"mean_charges_e": {"La": 1.45, "Ir": -1.38, "In": -0.13}, "mean_basin_volumes_Å3": {"La": 20.9, "Ir": 25.9, "In": 25.4}}, "ground_state": {"method": "r²SCAN", "program": "our DFT code", "energy_above_hull_meV_per_atom": 77, "magnetic_order": "none"}, "notes_on_the_results": {"notes": ["The remaining notes are on the crystal's structure and ground state.", "Another structure of this formula, one from Alexandria in space group C2/c, lies 76 meV per atom below the crystal."]}, "run_times": {"this_property": ["Our DFT code, r²SCAN single point with Bader charges (10 atoms, 384 k-points): 1.7 min on 4 vCPUs (Intel Xeon)."]}}